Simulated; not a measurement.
{"formula": "TaIr3", "space_group": "P6_3/mmc", "property": "Mössbauer parameters", "of": {"nucleus": "193Ir"}, "method": {"name": "r²SCAN", "program": "dft", "known_error": "These runs use's own PAW data, which differ from the ground state's."}, "notes": ["Spin–orbit coupling is left out, which can move the gradients at and beside Ta and Ir. In our tests it moved some heavy elements' by next to nothing, and Bi's in Bi₂Se₃ by over half."], "structure": {"cell": {"a": 5.54, "c": 4.455}, "sites": [["Ta", "2c", "1/3", "2/3", 0.25], ["Ir", "6h", 0.8359, 0.6718, 0.25]], "relaxed_in": "r²SCAN", "starting_structure": "a calculated one from the Materials Project"}, "values": {"sites": {"Ir": {"isomer_shift_mm_per_s": 0.53, "quadrupole_splitting_mm_per_s": -1.89, "Vzz_1e21_V_per_m2": -11.8, "asymmetry": 0.48, "Vzz_axis": "along c"}}}, "ground_state": {"method": "r²SCAN", "program": "dft", "energy_above_hull_meV_per_atom": 15, "magnetic_order": "none"}, "notes_on_the_results": {"notes": ["The parameters are for atoms at rest. Velocities are for the γ ray of 73 keV. The splitting has the sign of eQVzz, for the ground level's tabulated quadrupole moment Q of +751 mb (Stone, IAEA, INDC(NDS)-0833, 2021).", "By Löwdin's projections in the DFT code, Ir's d orbitals hold 7.88 electrons, and dxy + dx²−y² − (dxz + dyz)/2 − dz² is 0.00, with z along the axis of Vzz. These counts move charge from anions to cations, so they compare only between sites with like neighbours, and to about 0.03 electron. A positive imbalance makes Vzz more positive, but uneven p orbitals, which aren't counted, often outweigh it.", "The isomer shift is against Ir metal, from the density at the nucleus by a straight line that is fitted to the measured shifts of 7 sites. So few sites make the known error itself unsure, and five of them are complex ions, which we calculated in salts of our own choice.", "The remaining notes are on the crystal's structure and ground state.", "The crystal lies 15 meV per atom above another structure of this formula, a measured one (COD 1538001) in space group Pm-3m."]}, "run_times": {"this_property": ["r²SCAN single point with electric field gradients (8 atoms, 4,050 k-points): 58 s on 4 vCPUs (Intel Xeon).", "r²SCAN single point with electric field gradients on a coarser k-mesh as a check (8 atoms, 2,016 k-points): 54 s on 4 vCPUs (Intel Xeon).", "r²SCAN single point (8 atoms, 891 k-points): 14 s on 4 vCPUs (AMD EPYC).", "Together these used 8.4 vCPU-minutes."]}}